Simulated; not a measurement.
{"formula": "CaIn2P2", "space_group": "P6_3/mmc", "property": "point defect", "of": {"defect": "O on P's site"}, "method": {"name": "r²SCAN supercell at one k-point, searched from several starting structures in PBEsol, corrected for its size, and set against HSE06's band edges", "program": "VASP 6.6.1, with our DFT code for the band edges and the permittivity, and pydefect 0.10.1 for the correction", "known_error": "Twenty donors' levels were 0.15 eV from measured ones on average, but the seven deeper than 0.1 eV were 0.4 off and the worst 1.4; formation energies were 0.5 eV off for Schottky and Frenkel pairs, nearly all in halides, and a like calculation of neutral oxygen vacancies was 0.8 eV off."}, "notes": ["Charges from +1 to −3 were calculated, in a supercell of 70 atoms whose images lie 10.7 Å apart. There, at one mean-value k-point, away from Γ, VASP relaxed 21 defect structures with PBEsol, and then, with r²SCAN, the best at each charge that the defect held. A relaxation stops, often at its first step in the second functional, once it is predicted to gain under 4 meV more in the first or 8 meV in the second, and that gain is counted. One that runs out of steps may have up to 50 meV left. The size correction (after Kumagai and Oba) uses a static permittivity of 15.9 to 19.5 by axis.", "O₂ is taken as no richer than at 1000 K and 1 bar, and all else is at 0 K."], "caution": "Some of these results are doubtful; see the notes after them.", "structure": {"cell": {"a": 4.048, "c": 17.479}, "sites": [["Ca", "2a", 0, 0, 0], ["In", "4f", "1/3", "2/3", 0.1701], ["P", "4f", "1/3", "2/3", 0.6027]], "relaxed_in": "r²SCAN", "starting_structure": "a measured one from the Crystallography Open Database"}, "values": {"host_band_gap_eV": 1.12, "stable_charges": null, "transition_levels": [{"charges": "+1/0", "above_valence_band_eV": null, "below_conduction_band_eV": null}, {"charges": "0/-1", "above_valence_band_eV": null, "below_conduction_band_eV": null}, {"charges": "-1/-2", "above_valence_band_eV": 0.77, "below_conduction_band_eV": 0.35}, {"charges": "-2/-3", "above_valence_band_eV": 0.86, "below_conduction_band_eV": 0.26}], "formation_energy_with_fermi_level_at_valence_band_top_eV": {"+1": 2.12, "0": null, "-1": 2.54, "-2": 3.31, "-3": 4.17}, "formation_energy_with_fermi_level_in_mid_gap_eV": null, "growth_for_these_energies": {"favours_the_defect": "most", "chemical_potentials_from_elements_at_0_K_eV": {"O": -4.05, "P": -0.76}, "in_equilibrium_with": ["elemental In", "solid InP from the Materials Project", "solid CaO from the Materials Project"]}, "unpaired_electrons": {"+1": 0, "-1": 0, "-2": 1, "-3": 0}, "capture_of_a_carrier": {"charge_before": -2, "captures": "hole", "zero_phonon_line_eV": 0.77, "relaxation_energy_eV": 0.29, "mean_phonon_energy_meV": 25, "huang_rhys_factor": 11.7, "classical_barrier_to_nonradiative_capture_eV": 0.2, "emission_peak_if_radiative_eV": 0.48, "emission_width_at_300_K_eV": 0.3}}, "ground_state": {"method": "r²SCAN", "program": "our DFT code", "energy_above_hull_meV_per_atom": 0, "magnetic_order": "none"}, "notes_on_the_results": {"notes": ["Aligned by the mean electrostatic potential, HSE06's valence-band top lies 0.17 eV below r²SCAN's, and its conduction-band bottom 0.10 eV above r²SCAN's, whose gap is 0.84 eV with the supercell's settings. Unless it is said below, a deep level stays put while those edges move, so its depth changes by that edge's shift.", "The level (0/−1) isn't settled: at a charge of 0, not every starting structure settled in the search for a distortion that traps its hole. Whatever that state's energy, the charges +1 and −1 cross 0.21 eV above the valence-band top and 0.91 eV below the conduction-band bottom, so the acceptor level is at least that deep. The charge of +1 may not be stable at all, since the state at a charge of 0 may lie lower.", "At a charge of +1, it has 3 In at 2.44 to 2.50 Å and 3 Ca at 2.78 Å, where P had 3 In at 2.62 Å and 3 Ca at 2.95 Å. At a charge of −1, it has 3 Ca at 2.22 Å, where P had 3 In at 2.62 Å and 3 Ca at 2.95 Å (of which 3 In are now 2.97 to 3.02 Å away), and lies 1.1 Å off the site. At a charge of −2, with one unpaired electron and 45% of the atoms' spin on three In, it has 3 Ca at 2.18 Å, where P had 3 In at 2.62 Å and 3 Ca at 2.95 Å (of which 3 In are now 2.86 to 3.20 Å away), and lies 1.2 Å off the site. At a charge of −3, it has 3 Ca at 2.15 Å and 1 In at 2.81 Å, where P had 3 In at 2.62 Å and 3 Ca at 2.95 Å (of which 2 In are now 3.30 Å away), and lies 1.3 Å off the site, and one In atom has moved 0.8 Å towards the defect's site.", "At a charge of −2 the defect can capture a hole from the valence-band top, which frees 0.77 eV. The atoms then move, by 4.7 amu^½ Å in mass-weighted distance, and give 0.29 eV to phonons, so the emission peaks at 0.48 eV. Of that relaxation, 0.05 eV is the correction for the cell's size, mostly for the ions' polarisation beyond it. The motion and its forces are only those within the cell. By the forces that set off that motion, the phonons' mean energy is 25 meV, and so the Huang–Rhys factor is 12. That makes the band 0.20 eV wide at half its height in the cold, and 0.30 eV at 300 K. The two states' parabolas cross 0.20 eV up, which is the classical barrier to capture without light. Any error in HSE06's gap passes into these energies. Stiff modes rule the phonons' mean energy, so the Huang–Rhys factor is a lower bound. In our tests in GaN, this method's emission peaks were 0.15 to 0.9 eV too low.", "That near the conduction-band bottom, and at so high a charge, (−2/−3) may not lie in the gap at all, given the error of the correction for the cell's size. Not every starting structure settled in the search for a distortion that traps a hole at a charge of −1, so a lower state at a charge of 0 may have been missed.", "These further numbers aren't settled. A state at a charge of 0 isn't counted, since a carrier might trap itself more deeply. If it is counted, then by r²SCAN's own states, at +1, 0, −1, −2 and −3, (+1/0) lies 0.20 eV above the valence-band top, and (0/−1) lies 0.23 eV above the valence-band top.", "There is only a bound on the energy at a charge of 0, so the levels on either side aren't settled, and nor is the energy in mid-gap.", "These numbers aren't settled, and are only for information. The charges that came out stable are +1, −1, −2 and −3. With the Fermi level at the valence-band top, the formation energy came out at 2.53 eV or less at a charge of 0. A bound isn't a run's energy, but that of the next charge with a weakly bound carrier added. Counted from the valence-band top, the runs put the level (+1/−1) at 0.21 eV. In mid-gap the formation energy came out at 1.98 eV.", "The charge −2 is stable by only 0.05 eV, which is within this method's error, so it may not be stable at all. Only the nearest neighbours are listed, so longer bonds may be left out.", "The remaining notes are on the crystal's structure and ground state.", "At its size, the gap in r²SCAN is typically 20 to 40% too narrow, by our tests, and can be under half the real one."]}, "run_times": {"this_property": ["Our DFT code, r²SCAN single point (10 atoms, 72 k-points): 11 s on 4 vCPUs (Intel Xeon Platinum 8488C).", "Our DFT code, HSE06 single point with band energies (10 atoms, 98 k-points, bands at 3 k-points): 84 s on 16 vCPUs (AMD EPYC).", "Our DFT code, r²SCAN single point with band energies (10 atoms, 98 k-points, bands at 4 k-points): 9 s on 4 vCPUs (AMD EPYC).", "Our DFT code, r²SCAN DFPT Γ-point phonons, permittivity and Born charges with their ground state (10 atoms, 128 k-points, further k-points of its own for the field's response): 95 s on 16 vCPUs (Intel Xeon).", "pydefect, finite-size charge corrections, 25 runs: 2 to 3 s each on 4 vCPUs, summing to 51 s.", "Its runs, timed or not, include those on the perfect crystal, and any on an element, but not those behind its hull of competing phases."]}}